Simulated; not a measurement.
{"formula": "LiCuO2", "space_group": "C2/m", "property": "lattice thermal conductivity", "of": {"temperature_K": 600}, "method": {"name": "the phonons' Boltzmann equation with three-phonon, four-phonon and isotope scattering, and wave-like tunnelling between branches, on forces from r²SCAN", "program": "The DFT code, phono3py 4.13 and FourPhonon 1.3, with our own scripts for the force constants", "known_error": "In our tests near 300 K, some in PBEsol, crystals that were too anharmonic for this method or had imaginary modes came out at 0.3 to 4 times the measured value."}, "notes": ["The crystal is taken as perfectly ordered, and any mixing of its elements on one kind of site, as in a solid solution, would usually lower the conductivity, and greatly if their masses differ widely.", "Wavevectors q are in the reciprocal axes of the conventional cell.", "The remaining notes are on the crystal's structure and ground state.", "A real form can lie above another if it is made at high pressure or temperature. DFT can also misrank two forms, as r²SCAN puts rutile above anatase, and hcp Co above bcc.", "In our tests on oxides and fluorides of Cu or Ag that is beyond divalent, the gap in r²SCAN was typically 45 to 65% narrower than HSE06's, which may itself be too wide."], "caution": "Some of these results are doubtful; see the notes after them.", "structure": {"cell": {"a": 5.722, "b": 2.693, "c": 5.53, "beta": 119.25}, "sites": [["Li", "2a", 0, 0, 0], ["Cu", "2c", 0, 0, 0.5], ["O", "4i", 0.4238, 0, 0.2493]], "relaxed_in": "r²SCAN", "starting_structure": "a calculated one from the Materials Project"}, "values": {"conductivity_W_per_m_K": null}, "ground_state": {"method": "r²SCAN", "program": "dft", "energy_above_hull_meV_per_atom": 26, "magnetic_order": "none"}, "notes_on_the_results": {"notes": ["The conductivity isn't settled, since at 600 K the calculated widths of its phonons are on average 10.9% of their frequencies, and we trust this perturbation theory only up to 8%. Without four-phonon scattering, whose calculated rates are unsure once they are so high, the mean width would be 4.5%. The fitted force constants give no imaginary phonon.", "The solution itself came to 6.74 W/(m K), as a mean over directions. That and the figures below may be far off, and count as no values. In our tests, crystals that were too anharmonic mostly came out at 0.4 to 0.9 times their measured conductivities, but CuI at 4 times. The force constants were fitted to the forces in 192 randomly displaced supercells, with Born charges found by perturbation theory with r²SCAN.", "By direction, the solution came to 2.43 W/(m K) along a, 14.4 along b and 3.47 along c, and its principal values are 2.30, 3.51 and 14.4. The lowest lies 10° from the normal to b and c.", "The heat capacity is 4.12 MJ/(m³ K). In displacements as large as classical thermal motion's, the cubic forces are 24% of the harmonic ones. The strongest bonds set that figure, which says little of a loosely held atom. Over all the modes, most of which carry little heat, the phonons' widths are on average 10.9% of their frequencies, and would be 4.5% without four-phonon scattering. Four-phonon collisions make 27% of the scattering of those that carry the heat.", "Half of the heat is carried by phonons below 143 cm⁻¹, and nine tenths below 272, in a spectrum that reaches 725. Half is carried by free paths of over 6.6 nm, in modes that hold 2.9% of the heat capacity. Half is carried by phonons that are faster than 4.5 km/s, and half by those that live longer than 1.3 ps. These medians follow whichever modes still carry the heat, so more scattering can raise them. Those figures are of the mean over directions. In the worst one, half of the heat is carried by modes that hold 0.97% of the heat capacity, and the carriers' velocities have a median component that way of 2.2 km/s, and their lifetimes a median of 1.9 ps. In the best, those are 2.4%, 4.9 km/s and 1.2 ps.", "By frequency, in steps of 100 cm⁻¹ from zero, the shares of the heat are 31, 41, 19, 2, 1 and 2%, with 4% above 600. By branch, counted from the lowest at each wavevector, the first 6 carry 16, 30, 34, 10, 1 and 1%, and the other 6 together 8%.", "These are the 8 modes with the largest shares of the heat on this mesh of 3,402 wavevectors, each with its number of equivalent wavevectors, its frequency, speed and lifetime, and their joint share: branch 3 at q = (1/9, 1/21, 0), ×4, 61 cm⁻¹, 8.3 km/s, 10 ps, 2.3%; branch 2 at q = (1/9, 0, 0), ×2, 22 cm⁻¹, 4.7 km/s, 48 ps, 2.2%; branch 3 at q = (0, 1/21, 0), ×2, 54 cm⁻¹, 9.2 km/s, 10 ps, 1.4%; branch 1 at q = (1/9, 0, 0), ×2, 21 cm⁻¹, 3.2 km/s, 64 ps, 1.4%; branch 2 at q = (0, 1/21, 1/9), ×4, 46 cm⁻¹, 4.7 km/s, 12 ps, 0.9%; branch 3 at q = (1/9, 2/21, 0), ×4, 111 cm⁻¹, 8.6 km/s, 4.0 ps, 0.8%; branch 3 at q = (1/9, 1/21, −1/9), ×4, 60 cm⁻¹, 8.0 km/s, 2.9 ps, 0.6%; branch 2 at q = (1/9, 1/21, −1/9), ×4, 41 cm⁻¹, 4.3 km/s, 9.2 ps, 0.6%. The modes nearest Γ also stand for the longer waves that the mesh misses, so their shares, and those of the lowest frequencies, depend on the mesh. The four-phonon rates are sampled at random, so the lifetime and share of a mode that is scattered mostly that way can be far off.", "It would be 51% higher without four-phonon scattering, the same with one isotope of each element, and 2% lower by relaxation times, which treat every collision as resisting the flow. Tunnelling between modes gives 7% of it, or 0.45 W/(m K), which is left out of the shares of the heat above. Our own correction for the longest sound waves, which phono3py's mesh samples poorly, gives 5% of the conductivity. In grains of 100 nm, whose walls scatter every phonon, it is 5.94 W/(m K), or 88% as much. That includes 0.46 W/(m K) of tunnelling, which was calculated again with the walls' scattering added to the modes' widths. Of the heat in those grains, tunnelling aside, half is carried below 159 cm⁻¹ and nine tenths below 313, and the lowest three branches carry 77%. With tunnelling, the conductivity within such a grain is 2.14 W/(m K) along a, 13.1 along b and 2.83 along c. Tunnelling isn't calculated again for the mean values without four-phonon scattering and with one isotope of each element, but is held at 0.45 W/(m K).", "By the fitted force constants, the lowest optical mode at Γ is 151 cm⁻¹, moving the atoms mostly along a, with 100% of its kinetic energy on O; and the lowest mode of the waves that double the cell, at q = (0, 0, 1/2), is 78 cm⁻¹, moving the atoms mostly along a, with 56% of its kinetic energy on O and 37% on Cu. A mode can be low because its atoms are heavy, so these shares needn't show which atom is held most loosely.", "At 600 K its phonons are strongly damped. Heat then also shifts their frequencies, which is left out, and can change the value by a third or more.", "A separate calculation of its harmonic spectrum, by frozen waves, found no imaginary mode at its own wavevectors.", "The remaining notes are on the crystal's structure and ground state.", "The crystal lies 26 meV per atom above another structure of this formula, one from OQMD in space group P2_1/c."]}, "run_times": {"this_property": ["Drawing of randomly displaced supercells: 2 s on 4 vCPUs (AMD EPYC).", "r²SCAN single point, 192 runs: from 6 s (16 atoms, 36 k-points) to 20 s (28 atoms, 36 k-points) on 4 vCPUs (AMD EPYC), summing to 40 min.", "r²SCAN single point, 4 runs (32 atoms): from 9 s (48 k-points) to 16 s (60 k-points) on 16 vCPUs (AMD EPYC), summing to 48 s.", "r²SCAN DFPT permittivity and Born charges with their ground state (4 atoms, 675 k-points, further k-points of its own for the field's response): 11 s on 16 vCPUs (AMD EPYC).", "phono3py and FourPhonon, phonon Boltzmann transport with three-phonon scattering and randomly sampled four-phonon processes, after a fit of force constants to given forces (4 atoms, 3,402 three-phonon q-points): 7.8 min on 16 vCPUs (AMD EPYC).", "Together these used 5.0 vCPU-hours."]}}